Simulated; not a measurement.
{"material": "amorphous Ga₂Mg₂O₅ on GaN", "family": "amorphous insulators on GaN and silicon carbide", "design": {"channel": "GaN", "host": "Mg", "guest": "Ga", "share": 0.5, "nitrogen": 0}, "what": "one cell of amorphous Ga₂Mg₂O₅", "formula": "Ga28Mg28O70", "method": "Quenched from the melt with the learned potential PET-MAD, which also gave the vibrations, and relaxed with its cell in r²SCAN (our DFT code). The gap with vibrations is from one snapshot, so its difference from the gap at rest is noisy. A gap is at Γ. It passes over one filled level for every 20 anions, and up to as many empty ones that are spread over fewer than ten atoms. The optical permittivity is from r²SCAN in VASP.", "check_against_measurements": {"summary": "Barriers for holes were compared with 18 photoemission values from three groups, mostly of simple oxides on GaN. A change of insulator within one group's values was 0.63 eV off, against 1.03 eV for predicting no change, but among the metal oxides alone it was hardly better than predicting no change. Barriers for electrons failed the same check (1.6 eV off, no better than no change), and oxynitrides, the interface's own dipole and the other properties are unchecked.", "properties": {"barrier for holes": {"bar": "missed, with an error in a change of 0.63 eV, where 0.5 was allowed and predicting no change gives 1.03", "least_change_taken_as_resolved": "0.65 eV"}}, "failed": {"barrier for electrons": "an error in a change of 1.63 eV, against a bar of 0.50 and 1.60 for predicting no change"}}, "caveats": ["The hybrid's gaps of these glasses can miss those of real films by about 2 eV either way. Silica's is 9.9 eV against a measured 8.9 (Afanas'ev and Stesmans, 2000), and MgO's barriers on GaN are 2.3 eV for holes and 0.1 for electrons, against a measured 1.2 and 2.8 (Supardan and colleagues, 2019)."], "caution": "Some of these results are doubtful; see the notes after them.", "quench_ps": 14.7, "partly_crystallised": false, "density_g_cm3": 4.114, "optical_permittivity_zz": 3.147, "gap_ev": {"r2scan": 2.976, "hse06": 4.046, "dielectric_dependent_pbe0": 5.438, "dielectric_dependent_pbe0_with_vibrations": 5.067}, "cations": {"Ga": {"anions_around": 4.286, "median_bond_angstrom": 1.868}, "Mg": {"anions_around": 4.5, "median_bond_angstrom": 2.025}}, "largest_force_left_ev_angstrom": 0.054, "structure_from_learned_potential": {"lattice_angstrom": [[11.513, 0.0, 0.0], [0.0, 11.513, 0.0], [0.0, 0.0, 11.513]], "sites_fractional": [["Ga", 0.8331, 0.7976, 0.0302], ["Mg", 0.9185, 0.6969, 0.7921], ["Mg", 0.6965, 0.2656, 0.6518], ["O", 0.5311, 0.8978, 0.6983], ["O", 0.6387, 0.5114, 0.8419], ["O", 0.6778, 0.816, 0.9736], ["Ga", 0.1188, 0.4673, 0.1795], ["O", 0.3884, 0.7949, 0.2881], ["O", 0.0744, 0.76, 0.8772], ["O", 0.2895, 0.8663, 0.838], ["Mg", 0.2089, 0.8218, 0.52], ["Mg", 0.0946, 0.9299, 0.935], ["O", 0.1381, 0.3351, 0.7358], ["O", 0.8288, 0.5064, 0.4493], ["Ga", 0.5875, 0.8255, 0.1055], ["Mg", 0.2996, 0.8539, 0.1264], ["Ga", 0.8951, 0.5184, 0.5994], ["O", 0.8094, 0.4035, 0.9878], ["Mg", 0.2123, 0.1009, 0.5062], ["O", 0.6595, 0.9412, 0.1924], ["Mg", 0.1403, 0.6454, 0.9888], ["Mg", 0.0712, 0.263, 0.3427], ["O", 0.5203, 0.5487, 0.373], ["Ga", 0.5969, 0.9797, 0.5684], ["O", 0.2094, 0.3446, 0.1183], ["O", 0.3694, 0.1586, 0.4571], ["O", 0.236, 0.0396, 0.6588], ["O", 0.8979, 0.2599, 0.377], ["Mg", 0.8554, 0.3985, 0.8195], ["O", 0.6391, 0.279, 0.8416], ["O", 0.5875, 0.7039, 0.1994], ["Ga", 0.3886, 0.7729, 0.9264], ["O", 0.4192, 0.0465, 0.2459], ["Mg", 0.6848, 0.665, 0.8806], ["O", 0.8516, 0.7736, 0.1843], ["Mg", 0.0856, 0.2028, 0.8505], ["O", 0.2897, 0.442, 0.4946], ["O", 0.8404, 0.1512, 0.6356], ["O", 0.244, 0.2153, 0.9251], ["O", 0.2901, 0.7106, 0.0296], ["O", 0.7909, 0.5371, 0.2282], ["Ga", 0.1071, 0.4898, 0.7714], ["Mg", 0.8005, 0.8949, 0.2947], ["O", 0.07, 0.4351, 0.3332], ["Mg", 0.6703, 0.894, 0.8094], ["Mg", 0.5357, 0.2927, 0.1621], ["Ga", 0.6522, 0.4014, 0.9524], ["Ga", 0.2596, 0.6968, 0.2915], ["O", 0.832, 0.3767, 0.6506], ["Ga", 0.3414, 0.1832, 0.303], ["Ga", 0.9098, 0.2752, 0.0386], ["Mg", 0.8889, 0.4182, 0.3082], ["O", 0.0561, 0.4812, 0.5688], ["O", 0.1843, 0.1487, 0.2741], ["Mg", 0.2984, 0.5934, 0.5802], ["Mg", 0.6206, 0.5433, 0.2122], ["O", 0.2154, 0.6019, 0.7296], ["O", 0.9283, 0.9244, 0.9986], ["Ga", 0.8562, 0.0303, 0.5305], ["O", 0.5801, 0.1344, 0.6014], ["O", 0.7501, 0.7585, 0.7565], ["Ga", 0.4689, 0.2413, 0.5515], ["Ga", 0.4881, 0.733, 0.6675], ["O", 0.9226, 0.2508, 0.872], ["O", 0.9677, 0.9744, 0.2481], ["O", 0.9683, 0.377, 0.149], ["Ga", 0.258, 0.3809, 0.973], ["Ga", 0.0858, 0.9837, 0.6687], ["O", 0.4074, 0.3162, 0.2626], ["Ga", 0.0838, 0.5619, 0.4334], ["Ga", 0.7568, 0.7559, 0.5868], ["O", 0.9543, 0.5287, 0.7774], ["O", 0.3402, 0.7744, 0.6192], ["O", 0.0447, 0.6008, 0.1203], ["Mg", 0.8645, 0.1041, 0.804], ["Mg", 0.371, 0.9653, 0.7246], ["O", 0.2599, 0.549, 0.2403], ["Mg", 0.3657, 0.4595, 0.3406], ["O", 0.893, 0.6774, 0.6101], ["Ga", 0.3601, 0.2419, 0.8113], ["Ga", 0.3941, 0.9361, 0.3675], ["O", 0.5289, 0.907, 0.4435], ["Mg", 0.0134, 0.7426, 0.2146], ["Mg", 0.8844, 0.5354, 0.0782], ["O", 0.1508, 0.4865, 0.9292], ["O", 0.351, 0.2744, 0.658], ["Ga", 0.595, 0.1382, 0.8983], ["O", 0.0151, 0.0154, 0.5276], ["Ga", 0.5557, 0.5183, 0.5272], ["Ga", 0.2051, 0.3454, 0.5873], ["O", 0.7484, 0.7647, 0.406], ["Ga", 0.8302, 0.6382, 0.3526], ["O", 0.8254, 0.1597, 0.1361], ["Ga", 0.5756, 0.0706, 0.196], ["O", 0.1653, 0.8128, 0.2268], ["O", 0.6065, 0.685, 0.5604], ["O", 0.7812, 0.0389, 0.3901], ["O", 0.0293, 0.1503, 0.0379], ["Ga", 0.9342, 0.0403, 0.1093], ["O", 0.032, 0.0399, 0.8065], ["O", 0.1012, 0.8264, 0.6483], ["Mg", 0.1305, 0.9745, 0.2854], ["O", 0.527, 0.1437, 0.0531], ["O", 0.441, 0.1009, 0.8385], ["O", 0.3939, 0.3854, 0.8862], ["O", 0.8468, 0.6575, 0.9559], ["Mg", 0.1821, 0.1688, 0.0958], ["O", 0.5787, 0.3606, 0.5541], ["O", 0.2264, 0.9982, 0.0575], ["O", 0.1121, 0.2409, 0.5083], ["Ga", 0.1904, 0.7577, 0.7602], ["O", 0.2428, 0.9533, 0.4173], ["O", 0.4518, 0.5603, 0.6443], ["Ga", 0.7906, 0.1695, 0.2986], ["O", 0.7481, 0.9244, 0.5951], ["Mg", 0.3814, 0.0432, 0.994], ["O", 0.4912, 0.6951, 0.8336], ["O", 0.2108, 0.6675, 0.4461], ["Mg", 0.9411, 0.2725, 0.5584], ["O", 0.6337, 0.1997, 0.2695], ["Mg", 0.4737, 0.5164, 0.8055], ["Mg", 0.5673, 0.7393, 0.3707], ["O", 0.5824, 0.4301, 0.0909], ["O", 0.4519, 0.8856, 0.0327], ["O", 0.9884, 0.6696, 0.3631], ["O", 0.7134, 0.046, 0.8568]]}, "structure_after_r2scan": {"lattice_angstrom": [[11.211, -0.161, -0.203], [-0.161, 11.598, -0.077], [-0.203, -0.077, 11.656]], "sites_fractional": [["Ga", 0.8415, 0.7921, 0.036], ["Mg", 0.9186, 0.6996, 0.7923], ["Mg", 0.7191, 0.266, 0.5773], ["O", 0.5411, 0.9051, 0.7022], ["O", 0.6452, 0.5057, 0.8413], ["O", 0.6812, 0.8149, 0.9777], ["Ga", 0.1259, 0.4595, 0.1756], ["O", 0.3923, 0.7953, 0.2918], ["O", 0.074, 0.7585, 0.8778], ["O", 0.2964, 0.8624, 0.8386], ["Mg", 0.2029, 0.8209, 0.5232], ["Mg", 0.0898, 0.9293, 0.9348], ["O", 0.1225, 0.334, 0.7234], ["O", 0.7516, 0.5335, 0.481], ["Ga", 0.5931, 0.8258, 0.1086], ["Mg", 0.2989, 0.8414, 0.1258], ["Ga", 0.876, 0.527, 0.6024], ["O", 0.7888, 0.394, 0.9877], ["Mg", 0.2015, 0.087, 0.5053], ["O", 0.6648, 0.9454, 0.1938], ["Mg", 0.1329, 0.6404, 0.9882], ["Mg", 0.0666, 0.2487, 0.3525], ["O", 0.5148, 0.5573, 0.3713], ["Ga", 0.6072, 0.9818, 0.5743], ["O", 0.2183, 0.3475, 0.1102], ["O", 0.3608, 0.1599, 0.4677], ["O", 0.243, 0.0342, 0.6566], ["O", 0.892, 0.2735, 0.3671], ["Mg", 0.8297, 0.4096, 0.8195], ["O", 0.5709, 0.2757, 0.8729], ["O", 0.5926, 0.7081, 0.2033], ["Ga", 0.394, 0.7666, 0.9258], ["O", 0.4151, 0.0456, 0.2564], ["Mg", 0.6839, 0.6666, 0.8782], ["O", 0.8632, 0.7741, 0.1887], ["Mg", 0.0872, 0.2065, 0.8561], ["O", 0.2675, 0.4499, 0.5021], ["O", 0.861, 0.1644, 0.6215], ["O", 0.2578, 0.2225, 0.9223], ["O", 0.2922, 0.7021, 0.0238], ["O", 0.7784, 0.5287, 0.2352], ["Ga", 0.1008, 0.488, 0.7689], ["Mg", 0.8122, 0.9005, 0.2917], ["O", 0.0909, 0.4126, 0.3254], ["Mg", 0.6796, 0.8981, 0.8212], ["Mg", 0.5304, 0.2904, 0.1696], ["Ga", 0.6255, 0.4054, 0.96], ["Ga", 0.2625, 0.6943, 0.2993], ["O", 0.8205, 0.3823, 0.6518], ["Ga", 0.341, 0.1805, 0.3139], ["Ga", 0.9022, 0.2758, 0.029], ["Mg", 0.9067, 0.4247, 0.2937], ["O", 0.0199, 0.4662, 0.5552], ["O", 0.182, 0.1471, 0.2716], ["Mg", 0.3075, 0.6003, 0.5817], ["Mg", 0.6021, 0.5459, 0.216], ["O", 0.2111, 0.5997, 0.7222], ["O", 0.9277, 0.9232, 0.9971], ["Ga", 0.8705, 0.0408, 0.5216], ["O", 0.5952, 0.1378, 0.5953], ["O", 0.7537, 0.7645, 0.7594], ["Ga", 0.4741, 0.2376, 0.5577], ["Ga", 0.4987, 0.7414, 0.6634], ["O", 0.9184, 0.2629, 0.864], ["O", 0.9666, 0.9968, 0.2423], ["O", 0.9648, 0.381, 0.1374], ["Ga", 0.2615, 0.3874, 0.9677], ["Ga", 0.0891, 0.9819, 0.6737], ["O", 0.407, 0.3142, 0.2755], ["Ga", 0.1031, 0.5285, 0.4379], ["Ga", 0.7654, 0.7703, 0.5855], ["O", 0.9465, 0.5324, 0.7749], ["O", 0.3433, 0.7724, 0.618], ["O", 0.046, 0.59, 0.1191], ["Mg", 0.8615, 0.117, 0.7878], ["Mg", 0.3777, 0.9654, 0.7298], ["O", 0.265, 0.5489, 0.2453], ["Mg", 0.3648, 0.4569, 0.3493], ["O", 0.8969, 0.6844, 0.6116], ["Ga", 0.398, 0.2512, 0.8295], ["Ga", 0.3935, 0.9356, 0.3724], ["O", 0.535, 0.9173, 0.4453], ["Mg", 0.0127, 0.7086, 0.2293], ["Mg", 0.8747, 0.5272, 0.0774], ["O", 0.1432, 0.4831, 0.9239], ["O", 0.3694, 0.2794, 0.6723], ["Ga", 0.5927, 0.1271, 0.9164], ["O", 0.0279, 0.0067, 0.5254], ["Ga", 0.5851, 0.5216, 0.5137], ["Ga", 0.227, 0.3293, 0.5979], ["O", 0.7636, 0.7747, 0.404], ["Ga", 0.8101, 0.6308, 0.3613], ["O", 0.8194, 0.1609, 0.1235], ["Ga", 0.5711, 0.0664, 0.2034], ["O", 0.1604, 0.8007, 0.227], ["O", 0.6085, 0.7169, 0.5518], ["O", 0.7877, 0.0456, 0.3851], ["O", 0.0295, 0.1566, 0.028], ["Ga", 0.9315, 0.0463, 0.0988], ["O", 0.0302, 0.0432, 0.8043], ["O", 0.1004, 0.8256, 0.6536], ["Mg", 0.1341, 0.9702, 0.2667], ["O", 0.5184, 0.1332, 0.0628], ["O", 0.4396, 0.0872, 0.8445], ["O", 0.3894, 0.4117, 0.8789], ["O", 0.8466, 0.6527, 0.96], ["Mg", 0.1863, 0.1743, 0.097], ["O", 0.5769, 0.3578, 0.5289], ["O", 0.2198, 0.9915, 0.0624], ["O", 0.1202, 0.2354, 0.5135], ["Ga", 0.1895, 0.7538, 0.7627], ["O", 0.2382, 0.9457, 0.4134], ["O", 0.4732, 0.563, 0.6288], ["Ga", 0.7951, 0.1707, 0.2872], ["O", 0.7659, 0.9365, 0.5975], ["Mg", 0.3734, 0.0317, 0.9909], ["O", 0.4969, 0.6957, 0.8286], ["O", 0.2037, 0.6657, 0.4472], ["Mg", 0.9757, 0.3006, 0.599], ["O", 0.6341, 0.1994, 0.2701], ["Mg", 0.4786, 0.521, 0.7881], ["Mg", 0.5689, 0.7495, 0.3731], ["O", 0.5598, 0.4318, 0.0961], ["O", 0.4522, 0.8809, 0.0364], ["O", 0.9734, 0.6049, 0.3576], ["O", 0.7188, 0.0567, 0.8622]]}, "notes_on_the_results": {"known_limit": "Against 12 measured cases on GaN and SiC, ten of this method's conduction edges were within about 0.8 eV, as often high as low. MgO's was about 3 eV too low, and that of an oxide of Al and Ti 1.5 eV too high. So a change in the barrier for electrons between insulators was no better than predicting none. "}, "run_times": ["r²SCAN and HSE06 on the channel's crystal in our DFT code (4 atoms): 11 s on 16 vCPUs (Intel Xeon).", "melt, quench and vibrations of the glass with PET-MAD, 6 runs (126 atoms): 2,463 to 2,593 s each on 4 vCPUs (AMD EPYC).", "r²SCAN relaxation of the glass in our DFT code, 6 runs (126 atoms): 100 to 519 s each on 16 vCPUs (AMD EPYC).", "levels of the glass in our DFT code, once with HSE06 and twice with dielectric-dependent PBE0, 6 runs (126 atoms): 366 to 614 s each on 16 vCPUs (AMD EPYC, Intel Xeon).", "melt and quench of the insulator on the channel with PET-MAD, 10 runs (312 atoms): 720 to 2,148 s each on 16 vCPUs (AMD EPYC, Intel Xeon).", "r²SCAN relaxation of the stack in our DFT code, 10 runs (402 atoms): 338 to 691 s each on 16 vCPUs (AMD EPYC, Intel Xeon)."]}